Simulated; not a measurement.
{"formula": "AgIr3O9", "space_group": "P2_1/m", "property": "relaxed structure and formation energy", "method": {"name": "r²SCAN", "program": "Our DFT code, and our DFT code for spin–orbit coupling, in r²SCAN's locally collinear form", "known_error": "On oxides and halides in our tests, it missed measured formation enthalpies by 0.07 eV per atom and volumes by 1% on average. Its competing phases and elements may have used any of our builds. Put on one zero, their energies agreed within 0.13 meV per atom in nine of ten, but about one magnetic run in fifty ended in another state."}, "notes": ["The values with spin–orbit coupling rest on a further run, with no atom moved and the spins started along c. All the others leave it out. In our tests on six compounds, our DFT code and VASP differed by 0.01 eV per atom on average in the coupling's effect on the formation energy.", "The hull is built from a list of measured and predicted phases of these elements, in the same method. Most of those were relaxed by a learned potential and then loosely by DFT, which in a few left the potential's cell as it was.", "In our tests the cohesive energies of 22 transition metals missed by 0.4 eV per atom on average, and a compound carries its elements' errors in proportion.", "The states at the Fermi level are averaged over about 0.1 eV.", "A label such as Ir1 counts that element's sites, in the structure's order.", "The formation energy is relative to fcc Ag, fcc Ir and O₂ molecules.", "Our list of phases has no other structure of this formula, so none was compared.", "Without a U, r²SCAN can turn an insulating oxide or halide with moments into a metal.", "The magnetic orders were compared without spin–orbit coupling, which is strong on Ir, and can change which is lowest.", "r²SCAN can give a metal moments that are too large, or that the real one lacks, and can choose the wrong order."], "structure": {"cell": {"a": 5.209, "b": 7.216, "c": 7.979, "beta": 92.69}, "sites": [["Ag", "2e", 0.0182, 0.25, 0.4672], ["Ir", "2a", 0, 0, 0], ["Ir", "4f", 0.4722, 0.0004, 0.6945], ["O", "2e", 0.1248, 0.25, 0.9829], ["O", "2e", 0.3465, 0.25, 0.6794], ["O", "2e", 0.3975, 0.25, 0.3047], ["O", "4f", 0.1624, 0.5675, 0.7952], ["O", "4f", 0.2717, 0.5382, 0.4785], ["O", "4f", 0.3173, 0.5597, 0.1162]], "relaxed_in": "r²SCAN", "before_relaxation": {"source": "a calculated one from the Alexandria database", "space_group": "P2_1/m", "cell": {"a": 5.278, "b": 7.304, "c": 8.104, "beta": 92.42}, "sites": [["Ag", "2e", 0.0174, 0.25, 0.4694], ["Ir", "2a", 0, 0, 0], ["Ir", "4f", 0.4745, 0.0004, 0.6949], ["O", "2e", 0.1271, 0.25, 0.9825], ["O", "2e", 0.3492, 0.25, 0.6803], ["O", "2e", 0.3974, 0.25, 0.3061], ["O", "4f", 0.1662, 0.5695, 0.7976], ["O", "4f", 0.2713, 0.5356, 0.4801], ["O", "4f", 0.3143, 0.5606, 0.1169]]}}, "values": {"formation_energy_eV_per_atom": -0.6, "energy_above_hull_meV_per_atom": 95, "cohesive_energy_eV_per_atom": 4.43, "band_gap_eV": 0.0, "states_at_fermi_level_per_eV_per_atom": 0.56, "unenhanced_sommerfeld_coefficient_mJ_per_K2_per_mol_of_atoms": 1.32, "density_g_per_cm3": 9.18, "volume_Å3_per_atom": 11.52, "magnetic_order": "antiferromagnetic", "kind_of_order_is_decided_in_this_method": true, "net_moment_μB_per_formula_unit": 0.0, "formation_energy_with_spin_orbit_eV_per_atom": -0.628, "band_gap_with_spin_orbit_eV": 0.0, "states_at_fermi_level_with_spin_orbit_per_eV_per_atom": 0.56, "dimensions_of_bonding": 3, "is_polar": false, "nearest_neighbours_Å": {"Ir–O": 1.87, "Ag–O": 2.21}, "neighbours": {"Ag": "8 O at 2.21 to 2.61 Å", "Ir1 and Ir2": "6 O at 1.87 to 1.99 Å [IrO₆ octahedron, angles 76 to 101°]", "O1 and O6": "2 Ir at 1.87 to 1.92 Å (139 to 143° apart)", "O2, O3 and O4": "2 Ir at 1.90 to 1.94 Å (135 to 140° apart) and 1 Ag at 2.35 to 2.61 Å", "O5": "2 Ir at 1.98 and 1.99 Å (104° apart) and 2 Ag at 2.21 and 2.46 Å"}, "shortest_distances_of_other_pairs_Å": {"Ir–Ir": 3.13, "Ag–Ir": 3.34, "Ag–Ag": 3.65}, "lowest_mixture_of_other_formulas": [{"formula": "IrO2", "space_group": "P4_2/mnm", "share_of_atoms": 0.462, "formation_energy_eV_per_atom": -0.949, "structure_is_from": "the Materials Project"}, {"formula": "Ag2Ir2O7", "space_group": "Fd-3m", "share_of_atoms": 0.423, "formation_energy_eV_per_atom": -0.6, "structure_is_from": "Alexandria"}, {"formula": "O2", "space_group": "C2/m", "share_of_atoms": 0.115, "formation_energy_eV_per_atom": -0.028, "structure_is_from": "the Materials Project"}], "energy_above_that_mixture_meV_per_atom": 95}, "notes_on_the_results": {"notes": ["DFT reaches this structure both by itself and after a learned potential has taken the relaxation's first steps. No distortion of lower symmetry was looked for, except any that an order of spins or orbitals brings, so the crystal may be unstable against one.", "Through its 8 O, Ag shares edges with 2 Ag and 6 Ir, and corners with 4 Ir. Through its 6 O, Ir1 shares corners with 2 Ag and 6 Ir (Ir–O–Ir 135 to 143°). Through its 6 O, Ir2 shares edges with 3 Ag and 1 Ir, and corners with 1 Ag and 4 Ir (Ir–O–Ir 135 to 143°).", "Spin–orbit coupling takes its largest spin moment from 0.42 to 0.24 μB.", "The run with the coupling was started afresh, and also from larger moments. The starts ended within 0.1 meV per atom of each other, and the first is given. With the coupling, single spins ended up to 41° from their starting order and axis, so its changes include that.", "With spin–orbit coupling, Ir's spin density can point many ways within each atom, and r²SCAN has no unique form for that. The run with it takes the locally collinear form, which follows the spin's direction at each point. The gap and Ir's spin can depend strongly on that choice, and on the code. The projected form, which is our DFT code's default and takes only the spin along one axis, tends to give narrower gaps, and the multicollinear form wider ones. None is known to be the most accurate. We haven't tested this form's energies or densities of states against another code."]}, "run_times": {"relaxation_and_ground_state": ["The learned potential PET-MAD, first guess at the structure, which DFT may not use (26 atoms): 15 s on 4 vCPUs (AMD EPYC).", "Our DFT code, r²SCAN single point, 35 runs: from 6 s (26 atoms, 60 k-points, spin-polarised, light settings) to 3.2 min (26 atoms, 320 k-points, spin-polarised) on 16 vCPUs, summing to 20 min.", "Our DFT code, r²SCAN single point, 3 runs (26 atoms, light settings): from 22 s (60 k-points) to 39 s (64 k-points) on 4 vCPUs (Intel Xeon), summing to 94 s.", "Our DFT code, r²SCAN relaxation, 6 runs (26 atoms): from 13 s (126 k-points, 6 steps) to 2.0 min (126 k-points, spin-polarised, 6 steps) on 16 vCPUs, summing to 5.8 min.", "Our DFT code, r²SCAN single point with band energies (26 atoms, 320 k-points, bands at 240 k-points, spin-polarised): 5.4 min on 16 vCPUs (Intel Xeon).", "Our DFT code, r²SCAN single point (26 atoms, 72 k-points, with the density of states on a finer mesh, spin-polarised): 4.9 min on 16 vCPUs (Intel Xeon).", "Our DFT code, r²SCAN+SOC single point, 2 runs (26 atoms, 72 k-points, with the density of states on a finer mesh): 25 to 60 min each on 16 vCPUs (Intel Xeon).", "Together these used 32 vCPU-hours."]}}